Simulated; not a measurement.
{"formula": "MgNi2Sb", "space_group": "Fm-3m", "property": "surface energy and work function", "of": {"face": "(1 0 0)", "termination": "half a plane of MgSb, with 2 Ni at 1.53 Å beneath it as cut"}, "method": {"name": "r²SCAN on a slab", "program": "dft", "known_error": "In our r²SCAN tests, work functions were 0.2 eV too low on average and up to 0.7 (37 faces of 16 crystals), and five elements' mean surface energies within 21% of measurement; compounds' are untested."}, "notes": ["The slab has no spin, so any moment that Ni would take up at the face is left out.", "The surface stress is rough: in our test on one face of a metal, it went from 0.8 to 1.9 N/m with the mesh and the thickness.", "The cut leaves half of one plane on each side, and a face that ends in a whole plane can have very different values.", "The cut breaks 21.4 Mg–Ni (2.65 Å), 21.4 Mg–Sb (3.06 Å) and 21.4 Ni–Sb (2.65 Å) bonds per nm², besides 10.7 Ni–Ni (3.06 Å) contacts, for the two new faces together.", "The slab is bare and stoichiometric. A learned potential (PET-OMat) chose its cut and starting positions, from which r²SCAN relaxed it, with its middle held. A reconstruction may have been missed, and no other thickness was tried.", "The values leave out spin–orbit coupling."], "caution": "The crystal's structure or ground state is in some doubt; see the notes after the results.", "structure": {"cell": {"a": 6.111}, "sites": [["Mg", "4a", 0, 0, 0], ["Ni", "8c", 0.25, 0.25, 0.25], ["Sb", "4b", 0.5, 0.5, 0.5]], "relaxed_in": "r²SCAN", "starting_structure": "a measured one from the Crystallography Open Database", "slab": {"atoms": 40, "thickness_A": 15.3, "surface_cell": {"a": 6.11, "b": 6.11, "gamma": 90.0}}}, "values": {"surface_energy_J_per_m2": 1.26, "work_function_eV": 3.9, "tensile_surface_stress_averaged_over_directions_N_per_m": 0.5, "outer_atoms_move_out_from_slab_middle_A": {"Mg": -0.14, "Sb": 0.06}}, "ground_state": {"method": "r²SCAN", "program": "dft", "energy_above_hull_meV_per_atom": 127, "magnetic_order": "none"}, "notes_on_the_results": {"notes": ["Another cut of this face gives 1.24 J/m², as the mean of its two sides.", "The remaining notes are on the crystal's structure and ground state.", "Learned potentials relaxed some other structures of this formula and put them higher, and DFT didn't calculate them, so one may still be lower."]}, "run_times": {"this_property": ["The learned potential PET-OMat, first guess at the structure, which DFT may not use (4 atoms): 10 s on 4 vCPUs (AMD EPYC).", "The learned potential PET-OMat, screening and relaxations of candidate slabs, 3 runs (at most 112 atoms): from 26 s (1 face) to 3.1 min (8 faces) on 16 vCPUs, summing to 4.2 min.", "r²SCAN relaxation in a fixed cell (28 atoms, 54 k-points, cell with vacuum, 5 steps): 39 s on 16 vCPUs (AMD EPYC).", "r²SCAN single point, 2 runs: 96 s (4 atoms, 3,510 k-points) and 3.8 min (28 atoms, 117 k-points, cell with vacuum) on 4 vCPUs (Intel Xeon).", "r²SCAN relaxation in a fixed cell, 4 runs (cell with vacuum): from 15 s (16 atoms, 81 k-points, 5 steps) to 1.9 min (32 atoms, 45 k-points, 18 steps) on 16 vCPUs (AMD EPYC), summing to 3.7 min.", "r²SCAN single point, 3 runs: from 26 s (4 atoms, 3,211 k-points) to 41 s (8 atoms, 1,782 k-points) on 4 vCPUs (AMD EPYC), summing to 97 s.", "r²SCAN single point, 4 runs: from 37 s (8 atoms, 1,976 k-points) to 51 s (32 atoms, 104 k-points, cell with vacuum) on 16 vCPUs (AMD EPYC), summing to 2.9 min.", "Together these used 3.5 vCPU-hours.", "These runs were for 5 cuts of its faces together."]}}